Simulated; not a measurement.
{"formula": "TiO2", "space_group": "P4_2/mnm", "property": "the elastic constants, and the bulk, shear and Young's moduli, in HSE06+D3", "method": {"name": "small strains in HSE06, starting from the crystal as relaxed in HSE06+D3", "program": "dft", "run_in": "HSE06+D3", "as_run": ["The DFT code strained the relaxed crystal in HSE06+D3. Its stresses are corrected for a coarse k-mesh by runs of r²SCAN+rVV10."], "in_general": "The crystal is relaxed in HSE06, with D3 dispersion if its ground state is in HSE06+D3 or has layers, chains or molecules, and strained slightly along each independent direction, in its magnetic order. Each cell's atoms are relaxed on a coarse k-mesh, and r²SCAN's change of stress on a fine one corrects for that, except in magnetic, correlated or nearly gapless insulators. The moduli are Hill's means at 0 K. The DFT code relaxes the crystal and each strained cell's atoms, and gives the stresses. Our own scripts combine them and fit the constants."}, "notes": ["The DFT code strained the relaxed crystal in HSE06+D3. Its stresses are corrected for a coarse k-mesh by runs of r²SCAN+rVV10."], "caution": "Some of these results are doubtful; see the notes after them.", "structure": {"cell": {"a": 4.546, "c": 2.932}, "sites": [["Ti", "2a", 0, 0, 0], ["O", "4f", 0.3046, 0.3046, 0]], "relaxed_in": "HSE06+D3", "starting_structure": "a measured one from the Crystallography Open Database"}, "values": {"bulk_modulus_in_HSE06+D3_in_GPa": 255, "shear_modulus_in_HSE06+D3_in_GPa": 127, "Young's_modulus_in_HSE06+D3_in_GPa": 327}, "notes_on_the_results": {"notes": ["Elastic constants in GPa (atoms relaxed under strains of about 1%, x along a and y in the plane of a and b): C₁₁ = 314, C₁₂ = 219, C₁₃ = 180, C₃₃ = 555, C₄₄ = 136, C₆₆ = 259.", "A polycrystal, by Hill's mean: bulk modulus 255 GPa, shear modulus 127 GPa, Young's modulus 327 GPa, Poisson's ratio 0.29. The crystal is so anisotropic that the mean is only a rough guide, since Reuss's and Voigt's bounds put the shear modulus between 107 and 146 GPa.", "Held at the hybrid's lattice and not its own, and with its atoms relaxed, r²SCAN+rVV10 gives a bulk modulus of 267 GPa and a shear modulus of 110 GPa."]}, "run_times": {"this_calculation": ["r²SCAN+rVV10 relaxation in a fixed cell for the elastic constants, 3 runs (6 atoms, 300 k-points): from 11 s (3 steps) to 18 s (5 steps) on 4 vCPUs (AMD EPYC), summing to 45 s.", "r²SCAN+rVV10 relaxation in a fixed cell for the elastic constants, 2 runs (6 atoms, 300 k-points): 16 s (4 steps) and 18 s (5 steps) on 16 vCPUs (AMD EPYC).", "HSE06+D3 relaxation in a fixed cell for the elastic constants, 4 runs (6 atoms, 108 k-points): from 35 s (4 steps) to 2.4 min (5 steps) on 16 vCPUs (Intel Xeon), summing to 5.6 min.", "r²SCAN+rVV10 single point for the elastic constants, 8 runs (6 atoms): from 4 s (108 k-points) to 6 s (300 k-points) on 4 vCPUs (Intel Xeon), summing to 38 s.", "Together these used 1.7 vCPU-hours."]}}